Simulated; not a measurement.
{"formula": "C2H3N3O5SZn2", "space_group": "Pnma", "property": "band gap", "method": {"name": "HSE06, without phonons or spin–orbit coupling, but for the values that name the coupling", "program": "dft"}, "values": {"band_gap_eV": 6.5, "gap_type": "direct", "valence_top_at": "Γ", "conduction_bottom_at": "Γ", "least_direct_gap_eV": 6.5, "band_gap_with_spin_orbit_eV": 6.5}, "structure": {"cell": {"a": 7.258, "b": 6.784, "c": 13.693}, "sites": [["Zn", "4a", 0, 0, 0], ["Zn", "4c", 0.1847, 0.25, 0.4129], ["C", "8d", 0.1296, 0.0935, 0.2123], ["O", "4c", 0.0263, 0.25, 0.6403], ["O", "4c", 0.3491, 0.25, 0.5275], ["O", "4c", 0.4377, 0.25, 0.0317], ["O", "8d", 0.2468, 0.5734, 0.4138], ["N", "4c", 0.1609, 0.25, 0.2708], ["N", "8d", 0.0824, 0.1492, 0.1237], ["H", "4c", 0.2619, 0.25, 0.5817], ["H", "8d", 0.1382, 0.5575, 0.2361], ["S", "4c", 0.3733, 0.25, 0.9287]], "relaxed_in": "r²SCAN+rVV10", "starting_structure": "a measured one from the Crystallography Open Database"}, "ground_state": {"method": "r²SCAN+rVV10", "program": "dft", "energy_above_hull_meV_per_atom": 164, "band_gap_eV": 4.97, "magnetic_order": "none"}, "notes_on_the_results": {"notes": ["Spin–orbit coupling doesn't change the gap in r²SCAN on this structure, and so is taken not to change HSE06's."], "on_the_method": {"known_error": "In our tests on 19 crystals other than halides to which it gave over 6 eV, HSE06 missed the measured gap, mostly an edge of absorption, by 0.65 eV on average, and was usually too narrow."}}, "run_times": {"this_property": ["HSE06 single point with band energies (64 atoms, 8 k-points, bands at 6 k-points): 52 s on 16 vCPUs (AMD EPYC).", "r²SCAN single point, 2 runs (64 atoms): 10 s (18 k-points) and 17 s (64 k-points) on 16 vCPUs (AMD EPYC).", "r²SCAN single point with band energies, 3 runs (64 atoms, 18 k-points): from 12 s (bands at 7 k-points) to 26 s (bands at 36 k-points) on 16 vCPUs (AMD EPYC), summing to 55 s.", "r²SCAN+SOC single point with band energies (64 atoms, 18 k-points, with a search for the band edges over many further k-points): 58 s on 16 vCPUs (AMD EPYC).", "Together these used 51 vCPU-minutes.", "Of these, the runs added for a study of the band edges with spin–orbit coupling (methods run: r²SCAN, r²SCAN+SOC) used 37 vCPU-minutes.", "A calculation may also rest on runs that weren't added for it."]}}